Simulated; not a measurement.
{"material": "Rh(111) on LiTaO₃(10−10) (lithium niobate structure)", "family": "metal films on oxides and halides", "design": {"metal": "Rh(111)", "substrate": "LiTaO3(10-10)"}, "interface": "Rh(111) on LiTaO₃(10−10) (lithium niobate structure)", "metal_structure": "fcc", "model": "A clean film on a clean face, at 0 K. It is strained to a common cell with at least six of its atoms to a layer, and never to a smaller one or a multiple of that, even where the two lattices match, so it usually meets the face at many different sites. The work of adhesion is the work to part them, or twice the metal's surface energy if that is less. The contact angle follows from it by the Young–Dupré equation.", "method": "r²SCAN+rVV10 with PAW at 450 eV, in the DFT code. The learned potential PET-MAD searched for the face's reconstruction and the film's placing, and DFT relaxed the lowest that it found, with the ceramic's lower half held and the film's outer layers rigid. There is no dipole correction. Each material's crystal and surface energy, and an insulator's band edges, were calculated once beforehand, and aren't among this design's timed runs.", "check_against_measurements": {"summary": "The work of adhesion was compared with published wetting, mostly read at second hand (Harding 1970, Ogino 1973, Li 1992, Gladkikh 2015, and others). Nearly all is of liquid drops, whose works were divided by 0.78, the median ratio of the liquids' measured tensions to the calculated surface energies. On 46 pairs, changes were 0.73 J/m² off, against 0.84 for predicting none, but changes of substrate alone were no better than predicting none, and Fe, Co and Ni on silica came out about 1 J/m² too low. So the least change is supported only for a change of metal. A single contact angle, fitted to all pairs, does better, at 0.60. Pairs that reacted in the laboratory were left out, though some are allowed here, such as Ti on MgO. The angle was not scored, and the height and the barrier are unchecked. Three pairs that were found later, on Y₂O₃ and BaTiO₃, were missed by 0.4 to 0.6 J/m², and leave those figures nearly as they are. Only 16 of the listed crystals were compared, so the rest are unchecked, as are films of Sb, Bi and compounds.", "properties": {"work of adhesion": {"bar": "missed, with an error in a change of 0.73 J/m² where at most 0.45 was allowed, and 73% of signs right where 80% were needed", "least_change_taken_as_resolved": "0.8 J/m²"}}, "failed": {"a work of adhesion's change between two substrates": "an error in a change of 0.68 J/m², against a bar of 0.45 and 0.60 for predicting no change"}}, "known_limit": "The work to part is the strained film's, while the metal's surface energy is the unstrained one. The contact angle, the cap on the work of adhesion and any interface energy therefore mix the two, and may be biased where the strain changes the film's area by over 5%, as it does in this cell. The size of that bias wasn't calculated.", "warnings": ["There is no Hubbard U, and no spin unless the metal is a magnet, so electrons that pass to the oxide's cations are poorly described."], "work_of_adhesion_J_per_m2": 1.46, "work_to_part_J_per_m2": 1.46, "work_to_part_before_sides_relax_J_per_m2": 2.42, "work_to_part_by_PET_MAD_J_per_m2": 0.89, "contact_angle_degrees": 117, "metal_surface_energy_J_per_m2": 2.67, "ceramic_surface_energy_mean_of_both_faces_J_per_m2": 1.66, "first_layer_above_highest_ceramic_atom_angstrom": 2.05, "first_layer_to_nearest_ceramic_atom": {"Rh–O": {"least_angstrom": 2.05, "mean_angstrom": 2.65}, "Rh–Li": {"least_angstrom": 2.63, "mean_angstrom": 3.32}, "Rh–Ta": {"least_angstrom": 2.68, "mean_angstrom": 3.28}}, "in_the_top_angstrom_of_a_cell_of_the_bare_face": "4 O and 2 Li", "area_angstrom2": 70.4, "film_principal_strains": [-0.0112, -0.0451], "angle_as_laid_between_film_shortest_in_plane_bond_and_face_shortest_repeat_degrees": 0.0, "k_mesh": [5, 2, 1], "electron_barrier_with_HSE06_edges_eV": 1.87, "ceramic_HSE06_gap_on_its_mesh_eV": 5.48, "barrier_range_over_the_middle_atoms_eV": 1.12, "barrier_definition": "The bulk's HSE06 conduction edge, lined up on the electrostatic potential at the slab's middle atoms, less the slab's r²SCAN+rVV10 Fermi level. The range is the span of those atoms' line-ups. That span is between single sites of a thin, relaxed slab, and isn't the mean's error. In 173 test designs the innermost atoms alone moved the mean by at most about 0.25 eV.", "bulk_HSE06_and_r2SCAN_edges_seconds_on_16_CPUs": 25, "crystals": ["LiTaO₃ is indexed in R3c, with a = 5.116 Å, c = 13.763 Å, as DFT relaxed it. It started from the Crystallography Open Database's entry 2101846, which PET-MAD relaxed first."], "structure_relaxed_by_PET_MAD": {"cell_angstrom": [[-1.782, 4.795, 0.0], [-12.901, -4.795, 0.0], [0.0, 0.0, 28.226]], "elements": ["O", "O", "O", "O", "Li", "Li", "Ta", "Ta", "O", "O", "O", "O", "O", "O", "Li", "Li", "Ta", "Ta", "O", "O", "O", "O", "O", "O", "Li", "Li", "Ta", "Ta", "O", "O", "O", "O", "O", "O", "Li", "Li", "Ta", "Ta", "O", "O", "O", "O", "O", "O", "Li", "Li", "Ta", "Ta", "O", "O", "O", "O", "O", "O", "Li", "Li", "Ta", "Ta", "O", "O", "Rh", "Rh", "Rh", "Rh", "Rh", "Rh", "Rh", "Rh", "Rh", "Rh", "Rh", "Rh", "Rh", "Rh", "Rh", "Rh", "Rh", "Rh", "Rh", "Rh", "Rh", "Rh", "Rh", "Rh", "Rh", "Rh", "Rh", "Rh", "Rh", "Rh", "Rh", "Rh", "Rh", "Rh", "Rh", "Rh", "Rh", "Rh", "Rh", "Rh", "Rh", "Rh", "Rh", "Rh", "Rh", "Rh", "Rh", "Rh"], "positions_angstrom": [[-14.288, -0.324, 5.5], [-6.363, -1.895, 5.5], [-5.072, 1.772, 6.428], [-10.917, -2.257, 6.429], [-4.537, -1.643, 6.149], [-12.741, 0.679, 6.149], [-8.908, 1.935, 6.781], [-0.813, -0.092, 6.781], [-9.426, 0.166, 6.499], [-2.361, 0.91, 6.499], [-8.408, -1.944, 7.792], [-2.968, 3.173, 7.793], [-12.737, -3.861, 8.012], [-7.499, 1.798, 8.012], [-1.18, 2.362, 8.211], [-7.583, -0.162, 8.21], [-3.961, 1.321, 7.727], [-10.369, -1.19, 7.727], [-4.291, -0.567, 7.999], [-11.852, 0.025, 8.0], [-5.011, 1.967, 9.244], [-10.742, -2.364, 9.244], [-9.138, 0.026, 9.415], [-2.234, 1.204, 9.415], [-8.635, -3.21, 9.463], [-2.185, -0.812, 9.463], [-13.212, 0.546, 9.463], [-4.98, -1.851, 9.463], [-13.529, -1.327, 9.662], [-6.443, -0.639, 9.662], [-12.708, -3.651, 10.79], [-7.34, 1.657, 10.79], [-3.984, -0.824, 10.834], [-11.788, 0.418, 10.834], [-5.129, 0.784, 10.744], [-11.604, -1.546, 10.74], [-8.057, -0.239, 10.886], [-1.589, 2.112, 10.888], [-8.386, -2.135, 11.115], [-3.075, 3.337, 11.116], [-9.315, 0.323, 12.25], [-2.18, 0.866, 12.249], [-13.626, -1.563, 12.51], [-6.669, -0.523, 12.505], [-1.822, 4.803, 12.574], [-6.48, -2.435, 12.578], [-4.517, 3.762, 12.459], [-9.197, -3.401, 12.458], [-5.0, 1.797, 12.456], [-10.846, -2.228, 12.452], [-4.159, -0.635, 13.753], [-11.801, 0.163, 13.75], [-8.463, -2.374, 13.849], [-3.293, 3.465, 13.851], [-8.41, -0.419, 13.798], [-1.97, 2.023, 13.794], [-12.172, -1.823, 13.703], [-5.74, 0.62, 13.701], [-12.862, -3.572, 14.033], [-7.405, 1.495, 14.036], [-16.243, -1.261, 15.899], [-17.146, 1.142, 16.247], [-18.835, -0.852, 15.906], [-20.555, -2.859, 16.011], [-19.725, 1.548, 16.159], [-21.44, -0.452, 16.198], [-23.146, -2.446, 15.897], [-24.84, -4.451, 15.899], [-24.042, -0.06, 16.248], [-25.728, -2.053, 16.159], [-14.553, 0.742, 16.013], [-15.433, 3.137, 16.198], [-14.869, -0.716, 18.288], [-15.736, 1.67, 18.375], [-17.457, -0.357, 18.312], [-19.158, -2.318, 18.3], [-18.327, 2.073, 18.376], [-20.029, 0.068, 18.348], [-21.749, -1.96, 18.284], [-23.474, -3.922, 18.312], [-22.628, 0.464, 18.376], [-24.328, -1.535, 18.376], [-26.042, -3.548, 18.299], [-26.926, -1.128, 18.348], [-13.436, -0.209, 20.538], [-14.327, 2.189, 20.538], [-16.032, 0.191, 20.538], [-17.736, -1.807, 20.538], [-16.923, 2.588, 20.538], [-18.627, 0.59, 20.538], [-20.332, -1.408, 20.538], [-22.036, -3.406, 20.538], [-21.223, 0.99, 20.538], [-22.928, -1.008, 20.538], [-24.632, -3.006, 20.538], [-25.523, -0.608, 20.538], [-16.303, -1.274, 22.726], [-17.194, 1.123, 22.726], [-18.898, -0.875, 22.726], [-20.603, -2.873, 22.726], [-19.79, 1.523, 22.726], [-21.494, -0.475, 22.726], [-23.199, -2.473, 22.726], [-24.903, -4.471, 22.726], [-24.09, -0.076, 22.726], [-25.794, -2.074, 22.726], [-14.598, 0.724, 22.726], [-15.489, 3.121, 22.726]]}, "structure_relaxed_by_DFT": {"cell_angstrom": [[-1.782, 4.795, 0.0], [-12.901, -4.795, 0.0], [0.0, 0.0, 28.226]], "elements": ["O", "O", "O", "O", "Li", "Li", "Ta", "Ta", "O", "O", "O", "O", "O", "O", "Li", "Li", "Ta", "Ta", "O", "O", "O", "O", "O", "O", "Li", "Li", "Ta", "Ta", "O", "O", "O", "O", "O", "O", "Li", "Li", "Ta", "Ta", "O", "O", "O", "O", "O", "O", "Li", "Li", "Ta", "Ta", "O", "O", "O", "O", "O", "O", "Li", "Li", "Ta", "Ta", "O", "O", "Rh", "Rh", "Rh", "Rh", "Rh", "Rh", "Rh", "Rh", "Rh", "Rh", "Rh", "Rh", "Rh", "Rh", "Rh", "Rh", "Rh", "Rh", "Rh", "Rh", "Rh", "Rh", "Rh", "Rh", "Rh", "Rh", "Rh", "Rh", "Rh", "Rh", "Rh", "Rh", "Rh", "Rh", "Rh", "Rh", "Rh", "Rh", "Rh", "Rh", "Rh", "Rh", "Rh", "Rh", "Rh", "Rh", "Rh", "Rh"], "positions_angstrom": [[-14.288, -0.324, 5.5], [-6.363, -1.895, 5.5], [-5.072, 1.772, 6.428], [-10.917, -2.257, 6.429], [-4.537, -1.643, 6.149], [-12.741, 0.679, 6.149], [-8.908, 1.935, 6.781], [-0.813, -0.092, 6.781], [-9.426, 0.166, 6.499], [-2.361, 0.91, 6.499], [-8.408, -1.944, 7.792], [-2.968, 3.173, 7.793], [-12.737, -3.861, 8.012], [-7.499, 1.798, 8.012], [-1.18, 2.362, 8.211], [-7.583, -0.162, 8.21], [-3.961, 1.321, 7.727], [-10.369, -1.19, 7.727], [-4.291, -0.567, 7.999], [-11.852, 0.025, 8.0], [-5.011, 1.967, 9.244], [-10.742, -2.364, 9.244], [-9.138, 0.026, 9.415], [-2.234, 1.204, 9.415], [-8.635, -3.21, 9.463], [-2.185, -0.812, 9.463], [-13.212, 0.546, 9.463], [-4.98, -1.851, 9.463], [-13.529, -1.327, 9.662], [-6.443, -0.639, 9.662], [-12.708, -3.645, 10.776], [-7.336, 1.653, 10.776], [-3.986, -0.813, 10.821], [-11.782, 0.411, 10.821], [-5.103, 0.8, 10.752], [-11.574, -1.541, 10.751], [-8.058, -0.256, 10.887], [-1.602, 2.124, 10.887], [-8.374, -2.148, 11.106], [-3.077, 3.35, 11.106], [-9.319, 0.316, 12.233], [-2.182, 0.868, 12.234], [-13.654, -1.586, 12.507], [-6.707, -0.522, 12.507], [-1.871, 4.767, 12.528], [-6.536, -2.432, 12.528], [-4.545, 3.764, 12.468], [-9.216, -3.42, 12.468], [-4.993, 1.813, 12.449], [-10.83, -2.234, 12.448], [-4.18, -0.599, 13.725], [-11.792, 0.124, 13.724], [-8.438, -2.398, 13.831], [-3.288, 3.5, 13.831], [-8.418, -0.482, 13.729], [-2.021, 2.062, 13.729], [-12.195, -1.881, 13.69], [-5.796, 0.654, 13.691], [-12.798, -3.646, 13.978], [-7.408, 1.595, 13.978], [-16.22, -1.249, 15.905], [-17.123, 1.153, 16.162], [-18.808, -0.84, 15.893], [-20.524, -2.862, 15.987], [-19.694, 1.558, 16.094], [-21.411, -0.464, 16.115], [-23.115, -2.448, 15.905], [-24.808, -4.449, 15.893], [-24.013, -0.061, 16.162], [-25.696, -2.047, 16.093], [-14.528, 0.758, 15.988], [-15.416, 3.157, 16.114], [-14.828, -0.716, 18.232], [-15.713, 1.675, 18.291], [-17.42, -0.34, 18.235], [-19.122, -2.321, 18.238], [-18.298, 2.07, 18.298], [-20.015, 0.074, 18.268], [-21.714, -1.942, 18.232], [-23.431, -3.92, 18.236], [-22.605, 0.465, 18.291], [-24.304, -1.522, 18.298], [-26.014, -3.53, 18.239], [-26.909, -1.132, 18.268], [-13.409, -0.203, 20.47], [-14.3, 2.194, 20.47], [-16.005, 0.196, 20.47], [-17.709, -1.802, 20.47], [-16.896, 2.594, 20.47], [-18.6, 0.596, 20.47], [-20.305, -1.402, 20.47], [-22.009, -3.4, 20.47], [-21.196, 0.996, 20.47], [-22.9, -1.002, 20.47], [-24.605, -3.0, 20.47], [-25.496, -0.603, 20.47], [-16.276, -1.269, 22.657], [-17.167, 1.129, 22.657], [-18.872, -0.869, 22.657], [-20.576, -2.867, 22.657], [-19.763, 1.528, 22.657], [-21.467, -0.47, 22.657], [-23.172, -2.468, 22.657], [-24.876, -4.466, 22.657], [-24.063, -0.07, 22.657], [-25.767, -2.068, 22.657], [-14.571, 0.729, 22.657], [-15.462, 3.127, 22.657]]}, "run_times": ["search of a film's placings with PET-MAD (108 atoms): 117 s on 16 vCPUs (AMD EPYC).", "r²SCAN+rVV10 relaxation of a slab, 5 runs (48 to 108 atoms): 23 to 655 s each on 16 vCPUs (AMD EPYC, Intel Xeon).", "r²SCAN+rVV10 levels of a slab (108 atoms): 100 s on 16 vCPUs (Intel Xeon)."]}